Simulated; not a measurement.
{"formula": "CoPd2Pt", "space_group": "P4/mmm", "property": "magnetic ground state among collinear orders", "method": {"name": "r²SCAN", "program": "dft", "known_error": "On metals of V to Ni other than oxides and halides in our tests, it told rightly whether a magnet has a net moment or is an antiferromagnet in 82 of 96, made strong magnets' net moments 14% too large on average, and gave moments to 13 of 22 that have no magnetic order. Its competing phases and elements may have used any of our builds. Put on one zero, their energies agreed within 0.13 meV per atom in nine of ten, but about one magnetic run in fifty ended in another state."}, "notes": ["The moments are spins alone, and a site's is that within a sphere whose radius is about 0.4 of its atom's shortest bond.", "The values with spin–orbit coupling rest on a further run, with no atom moved and the spins started along c. All the others leave it out.", "Moments that are too large can reverse the polarisation's sign, as they do in iron.", "r²SCAN puts the magnetic metals Cr, Fe and Co too low in energy beside many of their compounds, so one that has been made can seem unstable, most of all where that element is among its competing phases.", "In our tests r²SCAN made most magnetic metals' net moments too large, a few by over half. A weak moment can be several times too large, and even a large one may not be real."], "caution": "Some of these results are doubtful; see the notes after them.", "structure": {"cell": {"a": 2.708, "c": 7.695}, "sites": [["Co", "1a", 0, 0, 0], ["Pd", "2h", 0.5, 0.5, 0.2307], ["Pt", "1b", 0, 0, 0.5]], "relaxed_in": "r²SCAN", "starting_structure": "a calculated one from the Alexandria database"}, "values": {"magnetic_order": "ferromagnetic", "kind_of_order_is_decided_in_this_method": true, "net_moment_μB_per_formula_unit": 2.96, "magnetisation_T": 0.61, "site_moments_μB": {"Co": 2.27, "Pd": 0.36, "Pt": 0.16}, "spin_polarisation_at_fermi_level_percent": -63, "with_spin_orbit": {"sizes_of_spin_moments_μB": {"Co": 2.26, "Pd": 0.33}, "net_spin_moment_μB_per_formula_unit": 2.88}, "without_it_on_the_same_k_points": {"sizes_of_spin_moments_μB": {"Co": 2.27, "Pd": 0.36}, "net_spin_moment_μB_per_formula_unit": 2.95}, "list_of_orders": [{"order": "parallel spins", "energy_meV_per_magnetic_atom": 0}, {"order": "spins opposed in none of the Co–Co pairs at 2.71 Å and half at 7.69 Å", "energy_meV_per_magnetic_atom": 13.4}, {"order": "spins opposed in none of the Co–Co pairs at 2.71 Å and all at 7.69 Å", "energy_meV_per_magnetic_atom": 21}, {"order": "spins opposed in 1/4 of the Co–Co pairs at 2.71 Å and none at 7.69 Å", "energy_meV_per_magnetic_atom": 100}, {"order": "spins opposed in all of the Co–Co pairs at 2.71 Å and all at 7.69 Å", "energy_meV_per_magnetic_atom": 163}]}, "ground_state": {"method": "r²SCAN", "program": "dft", "energy_above_hull_meV_per_atom": 58}, "notes_on_the_results": {"notes": ["By their coarse meshes of k-points, the list's energies can be several meV off.", "The polarisation is averaged over about 0.1 eV, and is negative since it favours the minority spin.", "Another structure of this formula, one from Alexandria in space group P4mm, lies 53 meV per atom below the crystal.", "This is the lowest state found from 12 collinear starts. The list's distances and energies, per Co, are from rougher runs with fewer k-points, on the structure relaxed from parallel spins. With the full k-points, and relaxed only where that promised a gain, the best other state of short period (spins opposed in none of the pairs at 2.71 Å and all at 7.69 Å) lies 17.6 meV per Co higher. An order that turns over less often, as with two layers up and two down, or unevenly, as with one spin in four, lies closer to parallel spins, at +11.0 meV per Co with the full k-points, but isn't counted as the best other state. The list leaves out further states, from +121 up."]}}